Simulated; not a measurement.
{"formula": "TiMn2Ga4", "space_group": "I4/mmm", "property": "magnetic ground state among collinear orders", "method": {"name": "r²SCAN", "program": "dft", "known_error": "On metals of V to Ni other than oxides and halides in our tests, it told rightly whether a magnet has a net moment or is an antiferromagnet in 82 of 96, made strong magnets' net moments 14% too large on average, and gave moments to 13 of 22 that have no magnetic order. Its competing phases and elements may have used any of our builds. Put on one zero, their energies agreed within 0.13 meV per atom in nine of ten, but about one magnetic run in fifty ended in another state."}, "notes": ["The moments are spins alone, and a site's is that within a sphere whose radius is about 0.4 of its atom's shortest bond.", "Moments that are too large can reverse the polarisation's sign, as they do in iron.", "In our tests r²SCAN made most magnetic metals' net moments too large, a few by over half. A weak moment can be several times too large, and even a large one may not be real."], "caution": "Some of these results are doubtful; see the notes after them.", "structure": {"cell": {"a": 6.323, "c": 5.147}, "sites": [["Ti", "2a", 0, 0, 0], ["Mn", "4d", 0, 0.5, 0.25], ["Ga", "8h", 0.2993, 0.2993, 0]], "relaxed_in": "r²SCAN", "starting_structure": "a calculated one from the Alexandria database"}, "values": {"magnetic_order": "ferrimagnetic", "kind_of_order_is_decided_in_this_method": true, "net_moment_μB_per_formula_unit": 4.94, "magnetisation_T": 0.56, "site_moments_μB": {"Ti": -0.57, "Mn": 3.06, "Ga": -0.06}, "spin_polarisation_at_fermi_level_percent": -25, "list_of_orders": [{"order": "parallel spins on Mn with Ti opposed", "energy_meV_per_magnetic_atom": 0}, {"order": "spins opposed in none of the Mn–Mn pairs at 2.57 Å and all at 4.47 Å", "energy_meV_per_magnetic_atom": 18.8}, {"order": "spins opposed in none of the Mn–Mn pairs at 2.57 Å and 1/4 at 4.47 Å", "energy_meV_per_magnetic_atom": 28}, {"order": "spins opposed in none of the Mn–Mn pairs at 2.57 Å and half at 4.47 Å", "energy_meV_per_magnetic_atom": 37}, {"order": "spins opposed in all of the Mn–Mn pairs at 2.57 Å and all at 4.47 Å", "energy_meV_per_magnetic_atom": 185}]}, "ground_state": {"method": "r²SCAN", "program": "dft", "energy_above_hull_meV_per_atom": 74}, "notes_on_the_results": {"notes": ["By their coarse meshes of k-points, the list's energies can be several meV off.", "The polarisation is averaged over about 0.1 eV, and is negative since it favours the minority spin.", "This is the lowest state found from 12 collinear starts. The list's distances and energies, per Mn, are from rougher runs with fewer k-points, on the structure relaxed from parallel spins. With the two compared states relaxed and with the full k-points, the best other state whose large spins aren't parallel lies 17.5 meV per Mn higher. The list leaves out further states, from +53 up."]}}